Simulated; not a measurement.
{"material": "PtSn on 6H-SiC(000-1)", "family": "contacts to silicon carbide", "design": {"semiconductor": "6H-SiC", "face": "(000-1)", "contact": "PtSn"}, "name": "PtSn on 6H-SiC(000-1)", "semiconductor": "6H-SiC", "semiconductor_face": "(000-1)", "contact": "PtSn", "contact_structure": "relaxed from COD 1539840", "contact_space_group": "P6_3/mmc", "spin": "none, so any magnetic order is left out", "terminating_element": null, "segregated_element": null, "method": "Periodic cells of alternating semiconductor and contact, each with two interfaces and its own orientation of the contact, which takes the strain. The learned potential PET-MAD chose each cell's endings and arrangement. Our DFT code then relaxed all but the semiconductor's middle in r²SCAN (PAW, 480 eV). A barrier joins r²SCAN's Fermi level to the bulk's HSE06 band edges through the electrostatic potential in that middle, with spin–orbit coupling in the valence edge. It is the named face's, and the interface energy is the mean of that face's and the opposite one's. The interface energy is against the bulk semiconductor and the strained contact, whose strain energy is the learned potential's, at the chemical potentials given, which are in the middle of any range that is left free, and against the pure element for any added atoms. That with no reservoir has each cell at the potentials that favour it least, of those that the two crystals allow. A relaxation has settled once its forces are under 0.12 eV/Å and the next step promises under 0.03 eV, or once they are under 0.35 eV/Å and two steps have gained under 0.03 eV.", "check_against_measurements": {"summary": "This method failed its comparison with measurements on such contacts. Against 8 published barriers of cleanly laid or reacted contacts on bare 6H-SiC, it was 0.39 eV off (root mean square), and 0.18 eV too high on average. Seven more, on oxygen-covered 3C-SiC, were 0.71 eV too low. Over all 15, the difference between two contacts was 0.51 eV off, which is worse than the 0.41 eV of predicting none, and had the right sign in only 12 of 23 pairs that differ by 0.2 eV or more. Most compounds, and interface energies, are unchecked. The calculated gaps are 0.11 to 0.14 eV under the measured ones in Hara's thesis (Kyoto University). So these values are this method's, and aren't known to be a real contact's.", "properties": {}}, "notes": ["on this polar face the barrier is rough, as the potential's slope in the semiconductor's middle is followed in a straight line to the face", "every interface is clean and at 0 K; the search lets the outer 3 to 4 Å of each crystal mix, which for a reactive metal can take up most or all of the contact, as that may be only 11 Å thick", "the search is short and can miss the lowest arrangement, and the barriers have no image lowering or band bending", "the k-mesh is shifted to leave out the zone's centre, so states at a band's very edge aren't sampled; a negative barrier means that the Fermi level lies in the band, and its size is rough", "VASP supplied the band edges' small steps from the k-mesh to the true extrema, and the spin–orbit shift", "the search could add or remove outer atoms, so the element that meets the contact needn't be the one that usually ends this face"], "electron_barrier_eV": 0.91, "hole_barrier_eV": 2.0, "hse06_band_gap_eV": 2.91, "interface_energy_J_per_m2": 1.35, "interface_energy_with_no_reservoir_J_per_m2": 2.21, "values_are": "means over the cells", "cells_without_a_result": 0, "barrier_standard_error_eV": 0.19, "barrier_standard_error_is": "from the 0.27 eV by which such a contact's cells usually scatter", "chemical_potentials_against_the_elements_eV": {"Si": -0.36, "C": -0.36, "Pt": -0.67, "Sn": -0.67}, "cells": [{"contact_face": "(0001)", "contact_strains_percent": [-1.6, -1.6], "area_angstrom2": 57.4, "formula": "C55Pt24Si63Sn20", "electron_barrier_eV": 1.02, "hole_barrier_eV": 1.89, "interface_energy_J_per_m2": 1.3, "rough_electron_barrier_at_the_opposite_face_eV": 1.78, "k_mesh": [4, 4, 1], "largest_force_eV_per_angstrom": 0.073, "relaxation_settled": true, "thickest_mixed_layer_angstrom": 0.0, "contact_atoms": 44, "contact_atoms_over_3.6_angstrom_from_the_semiconductors": 29, "structure_from_the_learned_potential": {"lattice_angstrom": [[6.153, 5.329, 0.0], [-7.692, 2.664, 0.0], [-1.178, 0.069, 37.598]], "species": ["Pt", "Pt", "Pt", "Pt", "Sn", "Sn", "Sn", "Sn", "Pt", "Pt", "Pt", "Pt", "Si", "Si", "Si", "Si", "Si", "Si", "Si", "C", "C", "C", "C", "C", "C", "Si", "Si", "Si", "Si", "Si", "Si", "Si", "C", "C", "C", "C", "C", "C", "C", "Si", "Si", "Si", "Si", "Si", "Si", "Si", "C", "C", "C", "C", "C", "C", "C", "Si", "Si", "Si", "Si", "Si", "Si", "Si", "C", "C", "C", "C", "C", "C", "C", "Si", "Si", "Si", "Si", "Si", "Si", "Si", "C", "C", "C", "C", "C", "C", "C", "Si", "Si", "Si", "Si", "Si", "Si", "Si", "C", "C", "C", "C", "C", "C", "C", "Si", "Si", "Si", "Si", "Si", "Si", "Si", "C", "C", "C", "C", "C", "C", "C", "Si", "Si", "Si", "Si", "Si", "Si", "Si", "C", "C", "C", "C", "C", "C", "C", "Si", "Si", "Si", "Si", "Si", "Si", "Si", "Pt", "Pt", "Pt", "Pt", "Sn", "Sn", "Sn", "Sn", "Pt", "Pt", "Pt", "Pt", "Sn", "Sn", "Sn", "Sn", "Pt", "Pt", "Pt", "Pt", "Sn", "Sn", "Sn", "Sn", "Pt", "Pt", "Pt", "Pt", "Sn", "Sn", "Sn", "Sn"], "cartesian_positions_angstrom": [[5.026, 4.784, -15.378], [-1.958, 3.535, -15.268], [1.958, 2.118, -15.245], [1.184, 6.175, -15.111], [-0.409, 1.673, -14.0], [2.678, 4.308, -13.852], [-4.266, 3.083, -13.665], [-0.996, 5.732, -13.603], [4.953, 4.79, -12.705], [-1.827, 3.413, -12.56], [1.673, 2.195, -12.368], [1.614, 6.16, -11.96], [-2.722, 1.945, -10.797], [1.623, 4.069, -10.761], [4.764, 4.425, -10.439], [-1.479, 4.327, -10.388], [0.212, 1.723, -10.4], [-4.618, 4.412, -10.373], [0.352, 6.882, -10.046], [-1.432, 0.906, -9.843], [3.17, 3.551, -9.789], [-1.409, 6.128, -9.777], [0.107, 3.517, -9.741], [-3.076, 3.498, -9.747], [-6.047, 3.428, -9.66], [-1.53, 0.911, -7.935], [3.083, 3.568, -7.908], [1.452, 6.266, -7.905], [-1.533, 6.186, -7.877], [0.038, 3.555, -7.866], [-3.085, 3.532, -7.864], [-6.136, 3.54, -7.805], [3.054, 5.363, -7.331], [-1.523, 2.669, -7.265], [-1.553, 7.981, -7.259], [-3.084, 5.326, -7.263], [1.56, 2.668, -7.24], [-0.012, 5.312, -7.21], [-4.607, 2.67, -7.185], [-4.609, 2.661, -5.322], [-3.076, 5.331, -5.362], [-1.533, 2.664, -5.361], [0.001, 5.326, -5.336], [-0.008, -0.004, -5.358], [1.548, 2.668, -5.348], [3.07, 5.341, -5.39], [-6.157, 3.552, -4.715], [3.082, 3.564, -4.73], [-3.069, 3.556, -4.714], [-1.54, 6.216, -4.716], [-1.545, 0.887, -4.732], [0.003, 3.547, -4.715], [1.541, 6.212, -4.713], [-6.153, 3.553, -2.831], [3.077, 3.553, -2.831], [-3.077, 3.553, -2.831], [-1.538, 6.217, -2.831], [-1.538, 0.888, -2.831], [0.0, 3.553, -2.831], [1.538, 6.217, -2.831], [0.0, 1.776, -2.204], [1.538, 4.441, -2.204], [-4.615, 4.441, -2.204], [4.615, 4.441, -2.204], [-3.077, 1.776, -2.204], [-1.538, 4.441, -2.204], [0.0, 7.105, -2.204], [0.0, 1.776, -0.317], [1.538, 4.441, -0.317], [-4.615, 4.441, -0.317], [4.615, 4.441, -0.317], [-3.077, 1.776, -0.317], [-1.538, 4.441, -0.317], [0.0, 7.105, -0.317], [-4.615, 2.664, 0.307], [-3.077, 5.329, 0.307], [-1.538, 2.664, 0.307], [0.0, 5.329, 0.307], [0.0, 0.0, 0.307], [1.538, 2.664, 0.307], [3.077, 5.329, 0.307], [-4.615, 2.664, 2.2], [-3.077, 5.329, 2.2], [-1.538, 2.664, 2.2], [0.0, 5.329, 2.2], [0.0, 0.0, 2.2], [1.538, 2.664, 2.2], [3.077, 5.329, 2.2], [0.0, 1.776, 2.831], [1.538, 4.441, 2.831], [-4.615, 4.441, 2.831], [4.615, 4.441, 2.831], [-3.077, 1.776, 2.831], [-1.538, 4.441, 2.831], [0.0, 7.105, 2.831], [0.006, 1.768, 4.716], [1.538, 4.439, 4.698], [-4.612, 4.428, 4.723], [4.617, 4.447, 4.716], [-3.069, 1.783, 4.722], [-1.55, 4.441, 4.723], [-0.008, 7.101, 4.716], [-6.149, 3.538, 5.372], [3.083, 3.546, 5.308], [-3.077, 3.551, 5.402], [-1.552, 6.217, 5.372], [-1.53, 0.896, 5.372], [-0.006, 3.547, 5.308], [1.539, 6.222, 5.308], [1.535, 6.219, 7.169], [-0.004, 3.544, 7.17], [3.081, 3.549, 7.17], [-6.134, 3.537, 7.275], [-1.538, 0.908, 7.275], [-1.558, 6.204, 7.275], [-3.078, 3.549, 7.322], [0.012, 5.322, 7.773], [3.067, 5.317, 7.772], [1.535, 2.673, 7.775], [-7.692, 2.661, 7.913], [-1.509, 2.681, 7.943], [-3.109, 5.342, 7.943], [-4.614, 2.624, 7.943], [2.724, 5.345, 9.604], [0.156, 5.013, 9.606], [1.733, 2.953, 9.607], [0.002, 0.001, 9.772], [-1.226, 3.086, 9.819], [-3.599, 5.393, 9.819], [-4.407, 2.175, 9.82], [4.358, 4.736, 11.123], [-0.123, 6.733, 11.124], [0.377, 1.857, 11.127], [-3.08, 3.552, 11.219], [1.53, 4.44, 12.593], [-5.37, 3.274, 12.788], [-2.18, 5.672, 12.784], [-1.694, 1.712, 12.789], [3.827, 4.779, 14.0], [0.088, 6.257, 14.009], [0.68, 2.284, 14.013], [-3.081, 3.552, 14.095], [3.032, 2.649, 15.446], [-0.766, 4.038, 15.456], [0.0, -0.001, 15.398], [-3.821, 1.308, 15.446], [0.75, 2.211, 16.803], [-3.09, 3.553, 16.829], [3.855, 4.868, 16.774], [0.001, 6.236, 16.807], [-5.398, 3.111, 18.218], [-1.549, 1.774, 18.181], [-2.296, 5.77, 18.193], [1.526, 4.438, 18.187], [0.738, 2.226, 19.585], [-3.072, 3.547, 19.577], [3.839, 4.889, 19.511], [0.0, 6.201, 19.612], [3.057, 2.662, 20.916], [-0.78, 4.019, 21.027], [0.016, -0.028, 20.964], [-3.862, 1.341, 20.988]]}, "structure_relaxed_in_r2scan": {"lattice_angstrom": [[6.153, 5.329, 0.0], [-7.692, 2.664, 0.0], [-1.192, 0.056, 37.656]], "species": ["Pt", "Pt", "Pt", "Pt", "Sn", "Sn", "Sn", "Sn", "Pt", "Pt", "Pt", "Pt", "Si", "Si", "Si", "Si", "Si", "Si", "Si", "C", "C", "C", "C", "C", "C", "Si", "Si", "Si", "Si", "Si", "Si", "Si", "C", "C", "C", "C", "C", "C", "C", "Si", "Si", "Si", "Si", "Si", "Si", "Si", "C", "C", "C", "C", "C", "C", "C", "Si", "Si", "Si", "Si", "Si", "Si", "Si", "C", "C", "C", "C", "C", "C", "C", "Si", "Si", "Si", "Si", "Si", "Si", "Si", "C", "C", "C", "C", "C", "C", "C", "Si", "Si", "Si", "Si", "Si", "Si", "Si", "C", "C", "C", "C", "C", "C", "C", "Si", "Si", "Si", "Si", "Si", "Si", "Si", "C", "C", "C", "C", "C", "C", "C", "Si", "Si", "Si", "Si", "Si", "Si", "Si", "C", "C", "C", "C", "C", "C", "C", "Si", "Si", "Si", "Si", "Si", "Si", "Si", "Pt", "Pt", "Pt", "Pt", "Sn", "Sn", "Sn", "Sn", "Pt", "Pt", "Pt", "Pt", "Sn", "Sn", "Sn", "Sn", "Pt", "Pt", "Pt", "Pt", "Sn", "Sn", "Sn", "Sn", "Pt", "Pt", "Pt", "Pt", "Sn", "Sn", "Sn", "Sn"], "cartesian_positions_angstrom": [[5.053, 4.773, -15.439], [-1.926, 3.552, -15.321], [2.027, 2.106, -15.261], [1.186, 6.223, -15.146], [-0.378, 1.645, -14.076], [2.695, 4.329, -13.862], [-4.195, 3.113, -13.592], [-1.015, 5.728, -13.601], [4.964, 4.816, -12.705], [-1.716, 3.358, -12.559], [1.642, 2.196, -12.37], [1.623, 6.145, -11.955], [-2.703, 1.951, -10.808], [1.619, 4.052, -10.743], [4.762, 4.417, -10.437], [-1.468, 4.318, -10.389], [0.205, 1.722, -10.403], [-4.628, 4.411, -10.378], [0.336, 6.886, -10.051], [-1.438, 0.904, -9.835], [3.174, 3.553, -9.783], [-1.412, 6.122, -9.771], [0.11, 3.518, -9.721], [-3.086, 3.5, -9.762], [-6.05, 3.418, -9.659], [-1.533, 0.91, -7.928], [3.082, 3.567, -7.903], [1.447, 6.263, -7.894], [-1.535, 6.177, -7.869], [0.034, 3.556, -7.854], [-3.096, 3.533, -7.87], [-6.14, 3.536, -7.804], [3.05, 5.361, -7.324], [-1.53, 2.672, -7.262], [-1.555, 7.977, -7.254], [-3.088, 5.322, -7.254], [1.557, 2.664, -7.233], [-0.014, 5.312, -7.194], [-4.611, 2.669, -7.178], [-4.612, 2.663, -5.321], [-3.08, 5.328, -5.358], [-1.537, 2.664, -5.361], [-0.004, 5.324, -5.33], [-0.012, -0.005, -5.357], [1.544, 2.666, -5.346], [3.066, 5.341, -5.385], [-6.16, 3.551, -4.712], [3.078, 3.562, -4.726], [-3.072, 3.555, -4.709], [-1.544, 6.217, -4.711], [-1.546, 0.888, -4.728], [0.0, 3.546, -4.71], [1.537, 6.214, -4.707], [-6.153, 3.553, -2.831], [3.077, 3.553, -2.831], [-3.077, 3.553, -2.831], [-1.538, 6.217, -2.831], [-1.538, 0.888, -2.831], [0.0, 3.553, -2.831], [1.538, 6.217, -2.831], [0.0, 1.776, -2.204], [1.538, 4.441, -2.204], [-4.615, 4.441, -2.204], [4.615, 4.441, -2.204], [-3.077, 1.776, -2.204], [-1.538, 4.441, -2.204], [0.0, 7.105, -2.204], [0.0, 1.776, -0.317], [1.538, 4.441, -0.317], [-4.615, 4.441, -0.317], [4.615, 4.441, -0.317], [-3.077, 1.776, -0.317], [-1.538, 4.441, -0.317], [0.0, 7.105, -0.317], [-4.615, 2.664, 0.307], [-3.077, 5.329, 0.307], [-1.538, 2.664, 0.307], [0.0, 5.329, 0.307], [0.0, 0.0, 0.307], [1.538, 2.664, 0.307], [3.077, 5.329, 0.307], [-4.615, 2.664, 2.2], [-3.077, 5.329, 2.2], [-1.538, 2.664, 2.2], [0.0, 5.329, 2.2], [0.0, 0.0, 2.2], [1.538, 2.664, 2.2], [3.077, 5.329, 2.2], [0.0, 1.776, 2.831], [1.538, 4.441, 2.831], [-4.615, 4.441, 2.831], [4.615, 4.441, 2.831], [-3.077, 1.776, 2.831], [-1.538, 4.441, 2.831], [0.0, 7.105, 2.831], [0.006, 1.769, 4.716], [1.538, 4.441, 4.696], [-4.614, 4.427, 4.723], [4.618, 4.45, 4.716], [-3.066, 1.784, 4.723], [-1.551, 4.447, 4.723], [-0.009, 7.104, 4.716], [-6.15, 3.538, 5.375], [3.082, 3.547, 5.3], [-3.077, 3.552, 5.399], [-1.553, 6.223, 5.374], [-1.526, 0.899, 5.373], [-0.009, 3.551, 5.301], [1.54, 6.225, 5.301], [1.538, 6.224, 7.158], [-0.006, 3.55, 7.157], [3.081, 3.55, 7.155], [-6.142, 3.538, 7.285], [-1.533, 0.905, 7.28], [-1.558, 6.215, 7.282], [-3.078, 3.552, 7.324], [0.015, 5.328, 7.758], [3.068, 5.315, 7.753], [1.529, 2.68, 7.756], [-7.694, 2.664, 7.943], [-1.505, 2.687, 7.94], [-3.116, 5.348, 7.937], [-4.613, 2.622, 7.943], [2.737, 5.336, 9.582], [0.166, 5.025, 9.586], [1.721, 2.96, 9.587], [-0.006, 0.001, 9.819], [-1.208, 3.084, 9.815], [-3.616, 5.403, 9.811], [-4.408, 2.155, 9.818], [4.315, 4.72, 11.15], [-0.112, 6.704, 11.142], [0.397, 1.886, 11.143], [-3.078, 3.555, 11.193], [1.54, 4.437, 12.562], [-5.366, 3.251, 12.808], [-2.184, 5.665, 12.798], [-1.683, 1.727, 12.795], [3.833, 4.786, 13.994], [0.104, 6.229, 14.018], [0.718, 2.305, 14.011], [-3.075, 3.549, 14.101], [3.042, 2.654, 15.451], [-0.766, 4.035, 15.459], [0.009, -0.0, 15.38], [-3.821, 1.307, 15.45], [0.742, 2.206, 16.808], [-3.096, 3.547, 16.837], [3.857, 4.88, 16.777], [-0.012, 6.239, 16.834], [-5.403, 3.113, 18.233], [-1.55, 1.774, 18.2], [-2.306, 5.763, 18.208], [1.525, 4.44, 18.194], [0.734, 2.235, 19.592], [-3.073, 3.538, 19.585], [3.84, 4.883, 19.509], [0.0, 6.198, 19.638], [3.066, 2.655, 20.913], [-0.766, 4.013, 21.054], [0.009, -0.013, 20.953], [-3.849, 1.332, 21.021]]}}, {"contact_face": "(10-10)", "contact_strains_percent": [-0.8, -2.7], "area_angstrom2": 65.6, "formula": "C64Pt31Si73Sn24", "electron_barrier_eV": 0.79, "hole_barrier_eV": 2.12, "interface_energy_J_per_m2": 1.39, "rough_electron_barrier_at_the_opposite_face_eV": 1.46, "k_mesh": [6, 2, 1], "largest_force_eV_per_angstrom": 0.096, "relaxation_settled": true, "thickest_mixed_layer_angstrom": 0.0, "contact_atoms": 55, "contact_atoms_over_3.6_angstrom_from_the_semiconductors": 36, "structure_from_the_learned_potential": {"lattice_angstrom": [[4.615, 2.664, 0.0], [-6.153, 10.658, 0.0], [-1.51, 2.524, 38.977]], "species": ["Sn", "Sn", "Sn", "Sn", "Sn", "Sn", "Pt", "Pt", "Pt", "Pt", "Pt", "Pt", "Pt", "Si", "Si", "Si", "Si", "Si", "Si", "Si", "Si", "Si", "C", "C", "C", "C", "C", "C", "C", "C", "Si", "Si", "Si", "Si", "Si", "Si", "Si", "Si", "C", "C", "C", "C", "C", "C", "C", "C", "Si", "Si", "Si", "Si", "Si", "Si", "Si", "Si", "C", "C", "C", "C", "C", "C", "C", "C", "Si", "Si", "Si", "Si", "Si", "Si", "Si", "Si", "C", "C", "C", "C", "C", "C", "C", "C", "Si", "Si", "Si", "Si", "Si", "Si", "Si", "Si", "C", "C", "C", "C", "C", "C", "C", "C", "Si", "Si", "Si", "Si", "Si", "Si", "Si", "Si", "C", "C", "C", "C", "C", "C", "C", "C", "Si", "Si", "Si", "Si", "Si", "Si", "Si", "Si", "C", "C", "C", "C", "C", "C", "C", "C", "Si", "Si", "Si", "Si", "Si", "Si", "Si", "Si", "C", "C", "C", "C", "C", "C", "C", "C", "Si", "Si", "Si", "Si", "Si", "Si", "Si", "Si", "Pt", "Pt", "Pt", "Pt", "Pt", "Pt", "Sn", "Sn", "Sn", "Sn", "Sn", "Sn", "Pt", "Pt", "Pt", "Pt", "Pt", "Pt", "Sn", "Sn", "Sn", "Sn", "Sn", "Sn", "Pt", "Pt", "Pt", "Pt", "Pt", "Pt", "Sn", "Sn", "Sn", "Sn", "Sn", "Sn", "Pt", "Pt", "Pt", "Pt", "Pt", "Pt"], "cartesian_positions_angstrom": [[-0.037, 4.335, -15.272], [-4.131, 11.451, -15.28], [-2.141, 7.955, -15.214], [-0.855, 11.049, -14.16], [3.43, 3.835, -14.143], [1.192, 7.535, -13.877], [-1.248, 3.67, -12.824], [-3.328, 7.348, -12.78], [-3.049, 12.126, -12.801], [1.281, 4.628, -12.788], [-5.216, 10.591, -12.742], [-1.209, 8.956, -12.683], [-0.757, 6.357, -12.484], [0.858, 2.334, -12.427], [-4.646, 9.831, -10.468], [-1.532, 9.734, -10.467], [-1.518, 4.418, -10.443], [-3.114, 7.103, -10.43], [-3.06, 12.417, -10.421], [1.545, 4.46, -10.412], [-0.05, 7.066, -10.377], [0.07, 1.813, -10.295], [-3.106, 8.9, -9.821], [3.104, 3.566, -9.809], [-1.519, 11.519, -9.813], [1.534, 6.234, -9.782], [-0.012, 8.849, -9.768], [-1.59, 6.198, -9.743], [0.012, 3.594, -9.697], [-4.579, 11.553, -9.681], [-3.083, 8.889, -7.905], [-1.529, 11.537, -7.901], [3.082, 3.555, -7.886], [-0.005, 8.875, -7.874], [1.538, 6.225, -7.875], [-1.555, 6.212, -7.858], [0.003, 3.572, -7.836], [-4.599, 11.546, -7.833], [-1.551, 7.995, -7.263], [-4.61, 7.991, -7.268], [4.616, 2.657, -7.256], [-1.541, 2.667, -7.25], [1.529, 7.991, -7.239], [-3.06, 10.652, -7.246], [-0.003, 5.348, -7.235], [1.547, 2.676, -7.235], [-4.613, 7.994, -5.362], [-3.068, 10.654, -5.352], [-3.079, 5.328, -5.347], [-1.544, 7.997, -5.358], [-1.539, 2.664, -5.351], [0.0, 5.336, -5.344], [0.0, -0.004, -5.356], [1.544, 2.669, -5.345], [-1.534, 11.545, -4.72], [1.542, 0.887, -4.724], [-0.003, 8.882, -4.724], [-3.078, 8.88, -4.72], [1.54, 6.217, -4.716], [-1.541, 6.221, -4.72], [3.081, 3.554, -4.717], [0.0, 3.554, -4.72], [-1.538, 11.546, -2.831], [1.538, 0.888, -2.831], [0.0, 8.882, -2.831], [-3.077, 8.882, -2.831], [1.538, 6.217, -2.831], [-1.538, 6.217, -2.831], [3.077, 3.553, -2.831], [0.0, 3.553, -2.831], [-3.077, 12.434, -2.204], [0.0, 1.776, -2.204], [-1.538, 9.77, -2.204], [-4.615, 9.77, -2.204], [0.0, 7.105, -2.204], [-3.077, 7.105, -2.204], [1.538, 4.441, -2.204], [-1.538, 4.441, -2.204], [-3.077, 12.434, -0.317], [0.0, 1.776, -0.317], [-1.538, 9.77, -0.317], [-4.615, 9.77, -0.317], [0.0, 7.105, -0.317], [-3.077, 7.105, -0.317], [1.538, 4.441, -0.317], [-1.538, 4.441, -0.317], [-4.615, 7.993, 0.307], [-3.077, 10.658, 0.307], [-3.077, 5.329, 0.307], [-1.538, 7.993, 0.307], [-1.538, 2.664, 0.307], [0.0, 5.329, 0.307], [0.0, 0.0, 0.307], [1.538, 2.664, 0.307], [-4.615, 7.993, 2.2], [-3.077, 10.658, 2.2], [-3.077, 5.329, 2.2], [-1.538, 7.993, 2.2], [-1.538, 2.664, 2.2], [0.0, 5.329, 2.2], [0.0, 0.0, 2.2], [1.538, 2.664, 2.2], [-3.077, 12.434, 2.831], [0.0, 1.776, 2.831], [-1.538, 9.77, 2.831], [-4.615, 9.77, 2.831], [0.0, 7.105, 2.831], [-3.077, 7.105, 2.831], [1.538, 4.441, 2.831], [-1.538, 4.441, 2.831], [-3.075, 12.436, 4.726], [0.003, 1.769, 4.725], [-1.543, 9.776, 4.719], [-4.617, 9.772, 4.718], [-0.003, 7.106, 4.702], [-3.08, 7.104, 4.706], [1.543, 4.431, 4.715], [-1.533, 4.434, 4.71], [-1.536, 11.555, 5.371], [1.545, 0.886, 5.363], [-0.004, 8.884, 5.336], [-3.084, 8.876, 5.344], [1.534, 6.211, 5.319], [-1.539, 6.215, 5.329], [3.078, 3.55, 5.38], [0.009, 3.544, 5.36], [1.524, 6.215, 7.184], [-1.55, 6.208, 7.202], [-0.01, 8.88, 7.212], [-3.085, 8.868, 7.224], [-4.6, 11.547, 7.255], [0.013, 3.539, 7.248], [-1.532, 11.564, 7.268], [3.082, 3.556, 7.283], [1.521, 7.985, 7.801], [-1.544, 7.979, 7.829], [-1.554, 2.683, 7.841], [-0.009, 5.329, 7.834], [-3.06, 10.64, 7.86], [-0.006, 10.647, 7.891], [0.019, 0.029, 7.925], [1.555, 2.652, 7.924], [-2.916, 5.1, 9.654], [2.853, 5.714, 9.665], [-2.804, 10.397, 9.703], [-1.603, 8.214, 9.685], [-0.227, 5.252, 9.692], [-0.202, 10.459, 9.774], [0.216, 0.296, 9.822], [1.582, 2.417, 9.838], [-2.675, 12.239, 11.095], [-3.054, 6.917, 11.077], [1.454, 4.421, 11.09], [-0.102, 7.138, 11.14], [-4.443, 9.637, 11.233], [-0.413, 2.242, 11.367], [-0.525, 5.009, 12.836], [1.527, 1.341, 12.929], [-2.565, 8.689, 12.96], [0.771, 8.245, 13.676], [-1.25, 11.801, 13.781], [2.798, 4.631, 13.784], [-3.688, 7.963, 15.276], [0.372, 0.855, 15.279], [-1.716, 4.468, 15.126], [-1.375, 9.373, 15.156], [2.695, 2.213, 15.168], [0.642, 5.78, 15.175], [-1.498, 6.898, 16.439], [-3.572, 10.426, 16.462], [0.478, 3.338, 16.384], [-0.304, 9.974, 17.618], [3.809, 2.856, 17.62], [1.797, 6.486, 17.569], [-4.751, 9.745, 18.848], [-0.665, 2.665, 18.806], [-2.714, 6.252, 18.848], [-2.452, 11.088, 18.887], [1.628, 4.019, 18.777], [-0.392, 7.557, 18.87], [-2.57, 8.663, 20.159], [1.501, 1.56, 20.036], [-0.528, 5.111, 20.047], [-1.271, 11.759, 21.263], [2.779, 4.65, 21.184], [0.74, 8.246, 21.274], [0.342, 0.907, 22.437], [-1.66, 4.423, 22.406], [-3.746, 7.996, 22.576], [2.674, 2.201, 22.414], [0.634, 5.777, 22.461], [-1.442, 9.363, 22.6]]}, "structure_relaxed_in_r2scan": {"lattice_angstrom": [[4.615, 2.664, 0.0], [-6.153, 10.658, 0.0], [-1.474, 2.537, 38.987]], "species": ["Sn", "Sn", "Sn", "Sn", "Sn", "Sn", "Pt", "Pt", "Pt", "Pt", "Pt", "Pt", "Pt", "Si", "Si", "Si", "Si", "Si", "Si", "Si", "Si", "Si", "C", "C", "C", "C", "C", "C", "C", "C", "Si", "Si", "Si", "Si", "Si", "Si", "Si", "Si", "C", "C", "C", "C", "C", "C", "C", "C", "Si", "Si", "Si", "Si", "Si", "Si", "Si", "Si", "C", "C", "C", "C", "C", "C", "C", "C", "Si", "Si", "Si", "Si", "Si", "Si", "Si", "Si", "C", "C", "C", "C", "C", "C", "C", "C", "Si", "Si", "Si", "Si", "Si", "Si", "Si", "Si", "C", "C", "C", "C", "C", "C", "C", "C", "Si", "Si", "Si", "Si", "Si", "Si", "Si", "Si", "C", "C", "C", "C", "C", "C", "C", "C", "Si", "Si", "Si", "Si", "Si", "Si", "Si", "Si", "C", "C", "C", "C", "C", "C", "C", "C", "Si", "Si", "Si", "Si", "Si", "Si", "Si", "Si", "C", "C", "C", "C", "C", "C", "C", "C", "Si", "Si", "Si", "Si", "Si", "Si", "Si", "Si", "Pt", "Pt", "Pt", "Pt", "Pt", "Pt", "Sn", "Sn", "Sn", "Sn", "Sn", "Sn", "Pt", "Pt", "Pt", "Pt", "Pt", "Pt", "Sn", "Sn", "Sn", "Sn", "Sn", "Sn", "Pt", "Pt", "Pt", "Pt", "Pt", "Pt", "Sn", "Sn", "Sn", "Sn", "Sn", "Sn", "Pt", "Pt", "Pt", "Pt", "Pt", "Pt"], "cartesian_positions_angstrom": [[-0.025, 4.364, -15.264], [-4.122, 11.46, -15.275], [-2.171, 7.944, -15.208], [-0.878, 11.089, -14.165], [3.428, 3.847, -14.096], [1.156, 7.476, -13.879], [-1.274, 3.705, -12.781], [-3.407, 7.288, -12.796], [-3.06, 12.148, -12.806], [1.262, 4.642, -12.789], [-5.192, 10.576, -12.709], [-1.338, 9.016, -12.684], [-0.809, 6.404, -12.453], [0.827, 2.335, -12.459], [-4.637, 9.83, -10.462], [-1.526, 9.734, -10.442], [-1.516, 4.41, -10.429], [-3.108, 7.105, -10.433], [-3.046, 12.416, -10.432], [1.544, 4.46, -10.417], [-0.04, 7.066, -10.353], [0.064, 1.81, -10.303], [-3.1, 8.898, -9.815], [3.102, 3.561, -9.81], [-1.511, 11.52, -9.804], [1.538, 6.229, -9.772], [0.0, 8.848, -9.761], [-1.585, 6.192, -9.743], [0.018, 3.59, -9.694], [-4.574, 11.56, -9.687], [-3.083, 8.888, -7.901], [-1.526, 11.534, -7.899], [3.086, 3.553, -7.892], [0.001, 8.869, -7.869], [1.54, 6.222, -7.868], [-1.553, 6.208, -7.855], [0.008, 3.57, -7.84], [-4.595, 11.546, -7.842], [-1.548, 7.993, -7.256], [-4.608, 7.986, -7.257], [4.621, 2.656, -7.254], [-1.536, 2.664, -7.245], [1.533, 7.988, -7.227], [-3.06, 10.651, -7.239], [-0.001, 5.344, -7.228], [1.551, 2.673, -7.232], [-4.613, 7.993, -5.358], [-3.069, 10.654, -5.352], [-3.079, 5.326, -5.342], [-1.543, 7.994, -5.356], [-1.538, 2.662, -5.351], [0.001, 5.334, -5.343], [0.001, -0.004, -5.358], [1.546, 2.668, -5.348], [-1.534, 11.545, -4.717], [1.541, 0.887, -4.72], [-0.003, 8.881, -4.719], [-3.077, 8.88, -4.717], [1.541, 6.216, -4.711], [-1.54, 6.219, -4.715], [3.082, 3.552, -4.714], [0.001, 3.554, -4.716], [-1.538, 11.546, -2.831], [1.538, 0.888, -2.831], [0.0, 8.882, -2.831], [-3.077, 8.882, -2.831], [1.538, 6.217, -2.831], [-1.538, 6.217, -2.831], [3.077, 3.553, -2.831], [0.0, 3.553, -2.831], [-3.077, 12.434, -2.204], [0.0, 1.776, -2.204], [-1.538, 9.77, -2.204], [-4.615, 9.77, -2.204], [0.0, 7.105, -2.204], [-3.077, 7.105, -2.204], [1.538, 4.441, -2.204], [-1.538, 4.441, -2.204], [-3.077, 12.434, -0.317], [0.0, 1.776, -0.317], [-1.538, 9.77, -0.317], [-4.615, 9.77, -0.317], [0.0, 7.105, -0.317], [-3.077, 7.105, -0.317], [1.538, 4.441, -0.317], [-1.538, 4.441, -0.317], [-4.615, 7.993, 0.307], [-3.077, 10.658, 0.307], [-3.077, 5.329, 0.307], [-1.538, 7.993, 0.307], [-1.538, 2.664, 0.307], [0.0, 5.329, 0.307], [0.0, 0.0, 0.307], [1.538, 2.664, 0.307], [-4.615, 7.993, 2.2], [-3.077, 10.658, 2.2], [-3.077, 5.329, 2.2], [-1.538, 7.993, 2.2], [-1.538, 2.664, 2.2], [0.0, 5.329, 2.2], [0.0, 0.0, 2.2], [1.538, 2.664, 2.2], [-3.077, 12.434, 2.831], [0.0, 1.776, 2.831], [-1.538, 9.77, 2.831], [-4.615, 9.77, 2.831], [0.0, 7.105, 2.831], [-3.077, 7.105, 2.831], [1.538, 4.441, 2.831], [-1.538, 4.441, 2.831], [-3.078, 12.435, 4.73], [-0.001, 1.77, 4.728], [-1.546, 9.774, 4.718], [-4.622, 9.77, 4.716], [-0.006, 7.105, 4.702], [-3.082, 7.1, 4.703], [1.54, 4.431, 4.717], [-1.536, 4.434, 4.712], [-1.54, 11.553, 5.371], [1.538, 0.884, 5.364], [-0.007, 8.884, 5.332], [-3.09, 8.872, 5.327], [1.529, 6.21, 5.312], [-1.541, 6.212, 5.327], [3.076, 3.548, 5.38], [0.007, 3.545, 5.361], [1.52, 6.214, 7.176], [-1.553, 6.207, 7.201], [-0.015, 8.873, 7.21], [-3.094, 8.855, 7.199], [-4.606, 11.541, 7.257], [0.01, 3.54, 7.256], [-1.542, 11.557, 7.272], [3.077, 3.556, 7.289], [1.517, 7.982, 7.797], [-1.553, 7.975, 7.805], [-1.561, 2.687, 7.836], [-0.011, 5.33, 7.844], [-3.074, 10.62, 7.835], [-0.015, 10.638, 7.89], [0.014, 0.025, 7.94], [1.552, 2.645, 7.936], [-2.95, 5.056, 9.642], [2.829, 5.702, 9.657], [-2.888, 10.296, 9.668], [-1.684, 8.22, 9.654], [-0.147, 5.322, 9.723], [-0.157, 10.461, 9.787], [0.157, 0.249, 9.849], [1.633, 2.454, 9.846], [-2.7, 12.104, 11.039], [-3.038, 6.857, 11.085], [1.486, 4.41, 11.118], [-0.163, 7.25, 11.145], [-4.506, 9.624, 11.258], [-0.345, 2.199, 11.25], [-0.417, 5.16, 12.9], [1.519, 1.348, 12.929], [-2.578, 8.694, 12.949], [0.775, 8.262, 13.688], [-1.25, 11.821, 13.772], [2.83, 4.656, 13.721], [-3.668, 7.987, 15.305], [0.389, 0.894, 15.305], [-1.697, 4.453, 15.069], [-1.363, 9.413, 15.119], [2.717, 2.255, 15.125], [0.657, 5.812, 15.288], [-1.508, 6.909, 16.446], [-3.535, 10.467, 16.441], [0.487, 3.348, 16.398], [-0.303, 9.98, 17.604], [3.818, 2.888, 17.618], [1.856, 6.522, 17.604], [-4.724, 9.761, 18.811], [-0.642, 2.694, 18.878], [-2.702, 6.278, 18.893], [-2.43, 11.112, 18.915], [1.644, 4.04, 18.788], [-0.376, 7.57, 18.87], [-2.575, 8.678, 20.169], [1.516, 1.56, 20.052], [-0.496, 5.148, 20.081], [-1.198, 11.796, 21.264], [2.775, 4.648, 21.218], [0.743, 8.256, 21.292], [0.361, 0.94, 22.462], [-1.642, 4.444, 22.416], [-3.73, 7.988, 22.633], [2.724, 2.184, 22.411], [0.664, 5.801, 22.503], [-1.447, 9.391, 22.561]]}}], "notes_on_the_results": {"notes": ["the search could add or remove atoms at the chemical potentials given, as if from a reservoir, and the interface energy includes what that gained; had the two crystals been their only source, with pure elements left over, the same cells would give 2.21 J/m², or less if those elements reacted in turn"]}, "run_times": ["structure search with the learned potential PET-MAD, 2 runs (162 to 192 atoms): 570 to 751 s each on 16 vCPUs (AMD EPYC, Intel Xeon).", "r²SCAN relaxation in our DFT code, 2 runs (162 to 192 atoms): 269 to 846 s each on 16 vCPUs (Intel Xeon).", "r²SCAN single point in our DFT code (162 atoms): 612 s on 16 vCPUs (Intel Xeon).", "r²SCAN single point in our DFT code (192 atoms): 392 s on 16 vCPUs (Intel Xeon)."]}